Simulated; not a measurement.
{"title": "Electromigration barriers: the Ta adatom on Ta2Si(211)", "crystal": {"formula": "Ta2Si", "structure": "CuAl2 type", "space group": "I4/mcm (140)", "r²SCAN conventional cell's edges in Å, and its angles": [6.166, 6.166, 5.051, 90.0, 90.0, 90.0]}, "face": "An ideal cut, bare and relaxed, with no search for a reconstruction or segregation. It has Si outermost. Of this plane's 5 ideal cuts it's the lowest in r²SCAN, at the exact composition. Of the 5 densest lattice planes that were compared, this has the lowest r²SCAN surface energy, as the mean of a cut's two sides. Those cuts are all between whole layers. A face with only part of its top layer wasn't among them, and can be lower.", "method": "Plane-wave PAW DFT, in a periodic slab of 72 atoms, 8.6 Å thick, with its lowest layers held, about 15 Å of vacuum and a dipole correction, at the perfect crystal's lattice at 0 K, with no spin–orbit coupling or zero-point energy. The learned potential PET-MAD proposed the starting structures, and gives none of the values. Structures and vibrations are r²SCAN's, without spin, with 0.25 eV of Gaussian smearing and k-points about 0.24 Å⁻¹ apart. Energies are single points on an interpolated mesh that is twice as fine, extrapolated from 0.15 eV of smearing to none, each with a search for lower electronic and magnetic states at 0.42 Å⁻¹. PBEsol and RPBE take those structures, scaled to their own volumes of the crystal. The smooth cutoff's middle is 360 eV in r²SCAN and 360 eV in the others. The vibrations of form 2 and the saddle of hop 7 were run separately, in 13 minutes on an H100, and aren't among its listed runs.", "lab_check": "This method missed its lab check. The main method differed from 11 measured barriers of a metal's own adatom, on faces of Al, Cu, Ir, Rh and W, by 22% on average (9 too high), and gave no value for 1 more. Our limit for passing is 20%. Vacancies, formation energies and compounds' faces are unchecked.", "our_tests": "In r²SCAN, on pure metals, larger slabs moved 47 defects' easiest barriers on average by 5% of their mean size (0.29 eV at most, and 8 by over 10%), their formation energies by 10% (0.22 eV, and 22), and 39 activation energies by 4% (0.28 eV, and 7). Denser k-points moved barriers and activation energies by under 1% on average, and δD's prefactor by up to twofold. Compounds' faces weren't tested so. A search can miss a lower form or route. ", "about": "As this defect travels it carries 1 Ta atom with it. A migration barrier is the highest saddle of the lowest route found on which the defect advances without end, over the lowest form that has the same atoms, which needn't lie on that route. How much it carries depends on its number too, so the activation energy adds its formation energy, with atoms taken from or given to the bulk. That is an effective energy at 300 °C, with the chemical potentials that the bulk's single defects set at the exact composition. δD is its number per area in equilibrium, with its vibrations' entropy, times its diffusion coefficient and an atom's volume, on a terrace with no steps or thermal expansion. Neither δD nor the activation energy is given where it forms for under 0.15 eV in this slab, since a face with so cheap a defect wouldn't stay as it was cut. Rates are from classical harmonic transition-state theory, with the forms in equilibrium with each other, and are poor for barriers under about 0.15 eV. All methods use r²SCAN's vibrations of all the free atoms, in which any mode under 0.7 THz counts as that, but for a saddle's unstable one. Diffusion is that of a walk on the listed hops. A hop with no prefactor of its own takes that of r²SCAN's limiting one, and a form with no vibrations of its own takes the entropy of r²SCAN's lowest. The walk's count of parallel paths can be threefold off. The temperatures stand for a working chip, an accelerated test and the hottest step in making its wiring, at zero pressure. The current's force isn't calculated here. Lengths are in Å, volumes in Å³, charges in e and moments in μB. Bader charges are rough, and are left out where the program found their basins unstable. In r²SCAN the Ta adatom on (211) rests at 0 K as Ta on Si's site and Si adatom, which is 0.47 eV lower, and its barrier counts from there.", "search": {"about": "The potential tried the extra atom's hops, alone and in exchange with a neighbour. The defect could have at most two further misplaced atoms or empty sites, within about 5 Å, and no deeper than 1.6 Å. It sought no saddle over 7 eV. r²SCAN screened the likely hops by single points, and refined the lowest routes by climbing-image elastic bands.", "on the potential": {"forms": 13, "elastic bands": 179}, "in r²SCAN": {"single points": 31, "relaxations": 13, "elastic bands": 14}}, "effective formation energy of its lowest form, eV": {"r²SCAN": 1.0}, "supercell": [[8.8367, 7.8737, 0.0], [-6.2795, 7.8737, 0.0], [0.0, 0.0, 23.0]], "top layers of the clean face, in r²SCAN": {"Si": {"mean Bader charge": -1.05}, "Ta": {"mean Bader charge": 0.5}}, "forms, with energies over each method's lowest": [{"form": 1, "energy, eV": {"r²SCAN": 0.0, "PBEsol": 0.0, "RPBE": 0.0}, "in r²SCAN": {"parts": [{"part": "Ta on Si's site", "site's depth under the top": 1.0, "neighbours": {"Ta": "2 at 2.59, 1 at 2.70, 1 at 2.77, 1 at 2.92, 1 at 2.96, 1 at 3.01", "Si": "1 at 2.60, 1 at 2.69"}, "Bader charge": -0.05}, {"part": "Si adatom", "height over the top": 0.89, "straight beneath": "no atom", "neighbours": {"Ta": "1 at 2.54, 1 at 2.57, 1 at 2.65, 1 at 2.72"}, "Bader charge": -0.84}], "the parts' distances from each other, from an antisite's lattice site": [3.89], "structure": {"elements, in order": "Si9Ta21Si15Ta28", "positions": [[-0.633, 3.9188, 6.5], [0.633, 5.7386, 7.7102], [1.899, 7.5584, 8.9204], [-1.8738, 11.7925, 6.5], [5.6717, 5.7386, 7.7102], [6.9377, 7.5584, 8.9204], [3.1649, 11.7925, 6.5], [-4.4057, 5.7386, 7.7102], [-3.1397, 7.5584, 8.9204], [-4.425, 8.1702, 6.7092], [3.1524, 6.156, 7.0825], [1.8864, 3.5013, 7.1277], [-1.8544, 9.3607, 7.5009], [-0.6523, 3.9361, 9.1296], [1.8864, 1.9219, 9.5028], [-0.6204, 7.1409, 9.5481], [0.6137, 8.1702, 6.7092], [1.9116, 14.0297, 7.0825], [0.6456, 11.375, 7.1277], [3.1843, 9.3607, 7.5009], [4.3864, 3.9361, 9.1296], [0.6456, 9.7956, 9.5028], [4.4183, 7.1409, 9.5481], [5.6524, 8.1702, 6.7092], [-1.8863, 6.156, 7.0825], [5.6843, 11.375, 7.1277], [-0.6136, 1.487, 7.5009], [3.1456, 11.8098, 9.1296], [5.6843, 9.7956, 9.5028], [-5.6591, 7.1409, 9.5481], [-1.8721, 9.3713, 10.1215], [0.6136, 3.3234, 11.3308], [1.8833, 5.1646, 12.6174], [0.6419, 0.847, 15.0602], [3.168, 9.3694, 10.1321], [-0.6374, 11.2144, 11.332], [0.6318, 13.0492, 12.5025], [1.9346, 14.8393, 13.9972], [-0.6071, 8.9549, 15.0281], [-0.6319, 1.4951, 10.1186], [4.4109, 11.2175, 11.3418], [-3.1195, 5.1539, 12.523], [-1.9149, 7.0578, 13.9306], [4.5238, 8.917, 15.0966], [0.6401, 4.7328, 15.9589], [1.929, 5.1225, 9.9345], [1.9036, 7.5806, 11.6077], [-0.6404, 5.6225, 11.9177], [3.1201, 2.8819, 11.9563], [0.6422, 0.8107, 12.3314], [0.5667, 3.1846, 13.942], [-3.2031, 9.2955, 14.2716], [0.5458, 6.6784, 14.2888], [2.9614, 4.2334, 14.778], [0.6933, 12.994, 9.8937], [6.9088, 7.5906, 11.5848], [4.3596, 5.616, 11.9381], [1.8733, 10.7697, 11.9792], [-0.5842, 8.761, 12.3408], [-0.6612, 11.2784, 13.9303], [1.9208, 9.369, 14.3534], [5.7116, 6.6318, 14.2896], [1.9704, 12.2619, 14.5133], [-3.1078, 5.1185, 9.8933], [-3.1501, 7.5814, 11.5704], [3.1497, 13.5001, 11.9326], [-1.9087, 2.8892, 11.9439], [4.4427, 8.7549, 12.3918], [4.4666, 11.23, 13.9559], [6.9621, 9.2921, 14.2241], [-4.3919, 6.4976, 14.2755], [-1.7367, 4.5716, 14.6369], [3.1353, 6.8818, 14.268]]}}}, {"form": 2, "energy, eV": {"r²SCAN": 0.16, "PBEsol": 0.2, "RPBE": 0.1}, "in r²SCAN": {"parts": [{"part": "Ta on Si's site", "site's depth under the top": 0.0}, {"part": "Si adatom", "height over the top": 1.07, "straight beneath": "no atom", "neighbours": {"Ta": "2 at 2.54, 1 at 2.64, 1 at 2.67"}}], "the parts' distances from each other, from an antisite's lattice site": [2.58], "its vibrations' entropy over form 1's, in k": 1.6, "its share of these defects at 300 °C": 0.15}}, {"form": 3, "energy, eV": {"r²SCAN": 0.23, "PBEsol": 0.19, "RPBE": 0.2}, "in r²SCAN": {"parts": [{"part": "Ta on Si's site", "site's depth under the top": 1.0}, {"part": "Si adatom", "height over the top": 0.88, "straight beneath": "no atom", "neighbours": {"Ta": "1 at 2.53, 1 at 2.58, 1 at 2.71, 1 at 2.73"}}], "the parts' distances from each other, from an antisite's lattice site": [3.85]}}, {"form": 4, "energy, eV": {"r²SCAN": 0.33, "PBEsol": 0.36, "RPBE": 0.26}, "in r²SCAN": {"parts": [{"part": "Ta on Si's site", "site's depth under the top": 0.0}, {"part": "Si adatom", "height over the top": 1.1, "straight beneath": "no atom", "neighbours": {"Ta": "2 at 2.51, 1 at 2.66, 1 at 2.68"}}], "the parts' distances from each other, from an antisite's lattice site": [2.62]}}, {"form": 5, "energy, eV": {"r²SCAN": 0.43, "PBEsol": 0.4, "RPBE": 0.43}, "in r²SCAN": {"parts": [{"part": "Ta on Si's site", "site's depth under the top": 0.0}, {"part": "Si adatom", "height over the top": 0.9, "straight beneath": "Si, 2.3 down", "neighbours": {"Si": "1 at 2.30", "Ta": "2 at 2.65, 2 at 2.92"}}], "the parts' distances from each other, from an antisite's lattice site": [2.63]}}, {"form": 6, "energy, eV": {"r²SCAN": 0.47, "PBEsol": 0.4, "RPBE": 0.45}, "in r²SCAN": {"parts": [{"part": "Ta adatom", "height over the top": 0.97, "straight beneath": "Si, 2.4 down", "neighbours": {"Si": "1 at 2.44, 1 at 2.63", "Ta": "1 at 2.74, 1 at 2.82, 1 at 3.04, 1 at 3.07"}}]}}, {"form": 7, "energy, eV": {"r²SCAN": 0.9, "PBEsol": 0.88, "RPBE": 0.78}, "in r²SCAN": {"parts": [{"part": "Ta adatom", "height over the top": 1.2, "straight beneath": "no atom", "neighbours": {"Si": "1 at 2.51", "Ta": "1 at 2.57, 1 at 2.71, 1 at 2.84"}}]}}, {"form": 8, "energy, eV": {"r²SCAN": 1.0, "PBEsol": 0.98, "RPBE": 0.9}, "in r²SCAN": {"parts": [{"part": "Ta adatom", "height over the top": 1.09, "straight beneath": "no atom", "neighbours": {"Ta": "1 at 2.47, 1 at 2.86, 1 at 2.89, 1 at 3.02", "Si": "1 at 3.01"}}]}}, {"form": 9, "energy, eV": {"PBEsol": 0.98, "RPBE": 0.9}, "in r²SCAN": {"parts": [{"part": "Ta adatom", "height over the top": 1.16, "straight beneath": "no atom", "neighbours": {"Si": "1 at 2.54", "Ta": "1 at 2.54, 1 at 2.73, 1 at 2.87"}, "moment": 0.25}]}}], "hops, with energies likewise": [{"hop": 1, "from form": 9, "to form": 8, "moves": ["Ta goes 1.15 Å"], "saddle, eV": {"r²SCAN": 1.05, "PBEsol": 1.06, "RPBE": 0.98}}, {"hop": 2, "from form": 7, "to form": 8, "moves": ["Ta goes 1.36 Å"], "saddle, eV": {"r²SCAN": 1.08, "PBEsol": 1.11, "RPBE": 1.0}}, {"hop": 3, "from form": 7, "to form": 9, "moves": ["Ta goes 3.25 Å"], "saddle, eV": {"r²SCAN": 1.5, "PBEsol": 1.37, "RPBE": 1.37}, "r²SCAN Vineyard prefactor from form 1, THz": 13.0}, {"hop": 4, "from form": 6, "to form": 4, "moves": ["Si goes 2.63 Å, from Si's site to off the sites", "Ta goes 2.48 Å, from off the sites to Si's site"], "saddle, eV": {"r²SCAN": 2.04, "PBEsol": 1.99, "RPBE": 1.9}}, {"hop": 5, "from form": 6, "to form": 8, "moves": ["Ta goes 3.82 Å"], "saddle, eV": {"r²SCAN": 2.07, "PBEsol": 1.93, "RPBE": 1.89}}, {"hop": 6, "from form": 6, "to form": 8, "moves": ["Ta goes 4.08 Å"], "saddle, eV": {"r²SCAN": 2.11, "PBEsol": 1.99, "RPBE": 1.91}}, {"hop": 7, "from form": 4, "to form": 5, "moves": ["Si goes 3.94 Å"], "saddle, eV": {"r²SCAN": 2.41, "PBEsol": 2.27, "RPBE": 2.15}, "r²SCAN Vineyard prefactor from form 1, THz": 180.0}, {"hop": 8, "from form": 6, "to form": 9, "moves": ["Ta goes 4.88 Å"], "saddle, eV": {"r²SCAN": 2.52, "PBEsol": 2.37, "RPBE": 2.39}, "r²SCAN Vineyard prefactor from form 1, THz": 50.0}, {"hop": 9, "from form": 5, "to form": 9, "moves": ["Si goes 2.59 Å, from off the sites to Si's site", "Ta goes 2.3 Å, from Si's site to off the sites"], "saddle, eV": {"r²SCAN": 2.51, "PBEsol": 2.42, "RPBE": 2.32}, "r²SCAN Vineyard prefactor from form 1, THz": 41.0}], "directions": {"along [-111]": {"the hops in one period of r²SCAN's route, each in some orientation and sense": [3, 1, 2], "limiting hop": {"r²SCAN": 3, "PBEsol": 3, "RPBE": 3}, "migration barrier, eV": {"r²SCAN": 1.5, "PBEsol": 1.37, "RPBE": 1.37, "spread": "0.13 eV, or 9% of their mean size"}, "form 1 isn't on this route, whose barrier from its own lowest form is, in eV": {"r²SCAN": 0.59, "PBEsol": 0.49, "RPBE": 0.58}, "each method's limiting saddle over the plain Ta adatom on (211), eV": {"r²SCAN": 1.03, "PBEsol": 0.97, "RPBE": 0.92}, "activation energy, with its formation, eV": {"r²SCAN": 2.5, "PBEsol": 2.38, "RPBE": 2.31, "spread": "0.19 eV, or 8% of their mean size"}, "rates": {"r²SCAN unstable mode, i THz": 0.8, "r²SCAN Vineyard prefactor from form 1, in the fixed cell, THz": 13.0, "log10 of the passages over one such saddle each way, per second, over the number of defects in the lowest form": {"100 °C": {"r²SCAN": -7.1, "PBEsol": -5.4, "RPBE": -5.4, "spread": 1.7}, "300 °C": {"r²SCAN": 0.0, "PBEsol": 1.0, "RPBE": 1.1, "spread": 1.1}, "400 °C": {"r²SCAN": 1.9, "PBEsol": 2.8, "RPBE": 2.9, "spread": 1.0}}}, "log10 of the defect's own diffusion coefficient at 300 °C, in cm²/s": {"r²SCAN": -14.7, "PBEsol": -13.6, "RPBE": -13.7}, "log10 of δD, in cm³/s": {"100 °C": {"r²SCAN": -44.3, "PBEsol": -42.8, "RPBE": -41.8, "spread": 2.5}, "300 °C": {"r²SCAN": -32.5, "PBEsol": -31.5, "RPBE": -30.9, "spread": 1.6}, "400 °C": {"r²SCAN": -29.3, "PBEsol": -28.4, "RPBE": -27.9, "spread": 1.4}}, "limiting saddle, in r²SCAN": {"moving atoms": [{"element": "Ta", "off the straight line": 0.48, "neighbours": {"Ta": "1 at 2.50, 1 at 2.55, 1 at 3.33", "Si": "1 at 3.00, 1 at 3.15"}, "Bader charge": 0.14}], "structure": {"elements, in order": "Si9Ta21Si15Ta28", "positions": [[-0.633, 3.9188, 6.5], [0.633, 5.7386, 7.7102], [1.899, 7.5584, 8.9204], [-1.8738, 11.7925, 6.5], [5.6717, 5.7386, 7.7102], [6.9377, 7.5584, 8.9204], [3.1649, 11.7925, 6.5], [-4.4057, 5.7386, 7.7102], [-3.1397, 7.5584, 8.9204], [-4.425, 8.1702, 6.7092], [3.1524, 6.156, 7.0825], [1.8864, 3.5013, 7.1277], [-1.8544, 9.3607, 7.5009], [-0.6523, 3.9361, 9.1296], [1.8864, 1.9219, 9.5028], [-0.6204, 7.1409, 9.5481], [0.6137, 8.1702, 6.7092], [1.9116, 14.0297, 7.0825], [0.6456, 11.375, 7.1277], [3.1843, 9.3607, 7.5009], [4.3864, 3.9361, 9.1296], [0.6456, 9.7956, 9.5028], [4.4183, 7.1409, 9.5481], [5.6524, 8.1702, 6.7092], [-1.8863, 6.156, 7.0825], [5.6843, 11.375, 7.1277], [-0.6136, 1.487, 7.5009], [3.1456, 11.8098, 9.1296], [5.6843, 9.7956, 9.5028], [-5.6591, 7.1409, 9.5481], [-1.8677, 9.3625, 10.1309], [0.5944, 3.3218, 11.3534], [1.8501, 5.1721, 12.4966], [3.1578, 7.0513, 14.0548], [0.7458, 0.9581, 15.1187], [3.1647, 9.3705, 10.1309], [-0.6247, 11.2112, 11.3499], [0.6196, 13.0333, 12.5236], [1.9231, 14.8518, 14.0986], [-0.6661, 8.8364, 15.1121], [-0.6294, 1.4936, 10.1309], [4.3953, 11.2114, 11.3334], [-3.1702, 5.154, 12.5053], [-1.8757, 6.9026, 14.0031], [4.4607, 8.8516, 15.075], [1.9215, 5.1139, 9.8948], [1.8721, 7.6024, 11.602], [-0.6704, 5.6138, 11.9269], [3.1204, 2.9616, 11.8936], [0.6107, 0.8304, 12.3975], [0.6791, 3.3231, 13.989], [0.6401, 6.5636, 14.2697], [3.2064, 4.497, 14.5399], [0.6921, 12.9929, 9.9053], [6.9288, 7.5952, 11.6061], [4.3737, 5.661, 11.9166], [1.873, 10.7629, 11.9864], [-0.5969, 8.7064, 12.3934], [-0.623, 11.1936, 13.9811], [1.8326, 9.2887, 14.3257], [5.6633, 6.5579, 14.2745], [1.9629, 12.2967, 14.5312], [-3.1065, 5.1134, 9.8913], [-3.1597, 7.5703, 11.5661], [3.1156, 13.5083, 11.9536], [-1.9382, 2.8934, 11.9743], [4.4368, 8.7366, 12.3754], [4.4414, 11.1784, 13.941], [6.9352, 9.2737, 14.2787], [-4.4183, 6.4635, 14.3054], [-1.8476, 4.3868, 14.5379], [-3.1975, 10.3992, 16.1595], [-3.1525, 9.1428, 14.003]]}}}, "across [-111]": {"the hops in one period of r²SCAN's route, each in some orientation and sense": [9, 1, 6, 4, 7], "limiting hop": {"r²SCAN": 9, "PBEsol": 8, "RPBE": 9}, "migration barrier, eV": {"r²SCAN": 2.51, "PBEsol": 2.37, "RPBE": 2.32, "spread": "0.20 eV, or 8% of their mean size"}, "form 1 isn't on this route, whose barrier from its own lowest form is, in eV": {"r²SCAN": 2.18, "PBEsol": 2.06, "RPBE": 2.06}, "each method's limiting saddle over the plain Ta adatom on (211), eV": {"r²SCAN": 2.04, "PBEsol": 1.96, "RPBE": 1.86}, "activation energy, with its formation, eV": {"r²SCAN": 3.52, "PBEsol": 3.38, "RPBE": 3.26, "spread": "0.26 eV, or 8% of their mean size"}, "rates": {"r²SCAN unstable mode, i THz": 2.4, "r²SCAN Vineyard prefactor from form 1, in the fixed cell, THz": 41.0, "prefactor in a method with another limiting hop or lowest form, from r²SCAN's vibrations of those, as used, THz": {"PBEsol": 50.0}, "log10 of the passages over one such saddle each way, per second, over the number of defects in the lowest form": {"100 °C": {"r²SCAN": -20.3, "PBEsol": -18.3, "RPBE": -17.7, "spread": 2.6}, "300 °C": {"r²SCAN": -8.5, "PBEsol": -7.1, "RPBE": -6.8, "spread": 1.7}, "400 °C": {"r²SCAN": -5.2, "PBEsol": -4.0, "RPBE": -3.7, "spread": 1.5}}}, "log10 of the defect's own diffusion coefficient at 300 °C, in cm²/s": {"r²SCAN": -22.5, "PBEsol": -21.3, "RPBE": -21.1}, "log10 of δD, in cm³/s": {"100 °C": {"r²SCAN": -56.9, "PBEsol": -55.1, "RPBE": -53.6, "spread": 3.3}, "300 °C": {"r²SCAN": -40.3, "PBEsol": -39.2, "RPBE": -38.2, "spread": 2.1}, "400 °C": {"r²SCAN": -35.7, "PBEsol": -34.8, "RPBE": -33.9, "spread": 1.8}}, "limiting saddle, in r²SCAN": {"moving atoms": [{"element": "Si", "off the straight line": 0.17, "neighbours": {"Si": "1 at 2.29", "Ta": "1 at 2.51, 1 at 2.62, 1 at 2.69"}, "Bader charge": -0.68}, {"element": "Ta", "off the straight line": 0.14, "neighbours": {"Si": "1 at 2.51", "Ta": "1 at 2.54, 1 at 2.67, 1 at 3.13"}, "Bader charge": 0.04}], "structure": {"elements, in order": "Si9Ta21Si15Ta28", "positions": [[-0.633, 3.9188, 6.5], [0.633, 5.7386, 7.7102], [1.899, 7.5584, 8.9204], [-1.8738, 11.7925, 6.5], [5.6717, 5.7386, 7.7102], [6.9377, 7.5584, 8.9204], [3.1649, 11.7925, 6.5], [-4.4057, 5.7386, 7.7102], [-3.1397, 7.5584, 8.9204], [-4.425, 8.1702, 6.7092], [3.1524, 6.156, 7.0825], [1.8864, 3.5013, 7.1277], [-1.8544, 9.3607, 7.5009], [-0.6523, 3.9361, 9.1296], [1.8864, 1.9219, 9.5028], [-0.6204, 7.1409, 9.5481], [0.6137, 8.1702, 6.7092], [1.9116, 14.0297, 7.0825], [0.6456, 11.375, 7.1277], [3.1843, 9.3607, 7.5009], [4.3864, 3.9361, 9.1296], [0.6456, 9.7956, 9.5028], [4.4183, 7.1409, 9.5481], [5.6524, 8.1702, 6.7092], [-1.8863, 6.156, 7.0825], [5.6843, 11.375, 7.1277], [-0.6136, 1.487, 7.5009], [3.1456, 11.8098, 9.1296], [5.6843, 9.7956, 9.5028], [-5.6591, 7.1409, 9.5481], [-1.8799, 9.3667, 10.1353], [0.6014, 3.3202, 11.2988], [1.9055, 5.2149, 12.4716], [3.1577, 6.9688, 14.0408], [0.0256, 0.0661, 15.6502], [3.1707, 9.3724, 10.1243], [-0.6375, 11.1969, 11.3413], [0.6266, 13.01, 12.4951], [1.8148, 14.7748, 13.7652], [-0.5586, 8.8196, 15.0479], [-0.6144, 1.4884, 10.1578], [4.4033, 11.1999, 11.3454], [-3.1783, 5.1696, 12.554], [-1.8788, 6.9564, 14.0413], [4.459, 8.7915, 15.0739], [1.9305, 5.1177, 9.8878], [1.8849, 7.6186, 11.594], [-0.6801, 5.6248, 11.9235], [3.1041, 2.9316, 11.9494], [0.6333, 0.9004, 12.5752], [0.5605, 3.4922, 13.8295], [0.6419, 6.5433, 14.2513], [3.1023, 4.3889, 14.5831], [0.6856, 12.9796, 9.8905], [6.9047, 7.5924, 11.5541], [4.3989, 5.6291, 11.9319], [1.8728, 10.755, 11.9697], [-0.609, 8.7098, 12.3595], [-0.5788, 11.1725, 13.9543], [1.8926, 9.2745, 14.2797], [5.6482, 6.4687, 14.3149], [1.9521, 12.3166, 14.5635], [-3.1065, 5.1171, 9.9192], [-3.1928, 7.5965, 11.5899], [3.1381, 13.4812, 11.928], [-1.9355, 2.8941, 11.9863], [4.4342, 8.7205, 12.3749], [4.4399, 11.1537, 13.9678], [6.9118, 9.2499, 14.3328], [-4.4347, 6.5966, 14.3323], [-1.8951, 4.404, 14.6112], [-5.0164, 10.1057, 15.9212], [-3.127, 9.2938, 14.2114]]}}}}, "for reference, copper's adatom on (111), calculated alike": {"migration barrier, eV": {"r²SCAN": 0.05, "PBEsol": 0.05, "RPBE": 0.05}, "activation energy, with its formation, eV": {"PBEsol": 0.99, "RPBE": 0.75}}, "doubts": ["In r²SCAN the Ta vacancy on (211) forms for under 0.15 eV, so in equilibrium this face wouldn't stay as it was cut.", "Some of these results are doubtful; see the notes after them."], "notes_on_the_results": {"doubts": ["Some of its structures, but not all, have moments on the slab's held underside, and their magnetism lowers them by up to 0.02 eV in r²SCAN. So that much of its energies' differences may not be the defect's own.", "We chose this cut among ideal ones. ", "In r²SCAN the Si adatom on (211) forms for under 0.15 eV, so in equilibrium this face wouldn't stay as it was cut."]}, "run_times": ["r²SCAN relaxation of the crystal, and its stresses in each functional, in the DFT code (6 atoms): 77 s on 16 vCPUs (AMD EPYC).", "r²SCAN relaxation of the clean face in the DFT code (24 atoms): 41 s on 16 vCPUs (AMD EPYC).", "r²SCAN relaxation, 7 runs (72 to 73 atoms): 74 to 218 s each on 16 vCPUs (AMD EPYC, AMD EPYC 9755, Intel Xeon, Intel Xeon 6975P-C).", "r²SCAN single point, with a search for lower electronic states, in the DFT code, 19 runs (72 to 73 atoms): 502 to 7,268 s each on 16 vCPUs (AMD EPYC, Intel Xeon).", "PBEsol single point, with a search for lower electronic states, in the DFT code, 19 runs (72 to 73 atoms): 118 to 580 s each on 16 vCPUs (AMD EPYC, Intel Xeon, Intel Xeon 6975P-C).", "RPBE single point, with a search for lower electronic states, in the DFT code, 19 runs (72 to 73 atoms): 153 to 611 s each on 16 vCPUs (AMD EPYC, AMD EPYC 9755, Intel Xeon).", "r²SCAN vibrations in the DFT code (72 atoms): 3,113 s on 16 vCPUs (AMD EPYC).", "search for forms and paths on a learned potential, 2 runs (73 atoms): 464 to 740 s each on 16 vCPUs (AMD EPYC, Intel Xeon).", "r²SCAN single points on proposed structures in the DFT code, 6 runs (73 atoms): 168 to 484 s each on 16 vCPUs (AMD EPYC, AMD EPYC 9755, AMD EPYC 9R45, Intel Xeon).", "r²SCAN climbing-image elastic band in the DFT code, 4 runs (73 atoms): 675 to 3,322 s each on 16 vCPUs (AMD EPYC, Intel Xeon, Intel Xeon 6975P-C).", "r²SCAN relaxation, 7 runs (73 atoms): 10 to 16 s each on one H100.", "r²SCAN climbing-image elastic band in the DFT code, 10 runs (73 atoms): 26 to 65 s each on one H100.", "r²SCAN vibrations, for some of the atoms, in the DFT code, 10 runs (73 atoms): 3,040 to 7,463 s each on 16 vCPUs (AMD EPYC, Intel Xeon).", "r²SCAN vibrations, for some of the atoms, in the DFT code, 2 runs (73 atoms): 125 to 130 s each on one H100.", "r²SCAN single points on proposed structures in the DFT code (73 atoms): 17 s on one H100."]}